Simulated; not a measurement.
{"formula": "ZrCoSn", "space_group": "F-43m", "property": "optical response and colour of a metal", "method": {"name": "r²SCAN", "program": "dft", "known_error": "In our tests on 21 metals, its reflectance near 633 nm missed the measured one by 4 percentage points in the median, but by 19 to 28 in copper, TiN and AuAl₂, and in an earlier test by 38 in VN."}, "notes": ["The spectrum is that of independent particles, without local fields or spin–orbit coupling. The free electrons' damping isn't calculated, but taken as 0.1 eV. The transitions between bands are smeared by 0.1 eV, and their lifetimes, which would smooth peaks and dips, are left out.", "A reflectance is a flat surface's at normal incidence, and the colour is that of its mirror reflection in daylight. They and ε are means over polarisations. The film is free-standing and has that mean ε, and the sunlight is AM1.5G. The sphere is far smaller than the wavelength, and a value for a range is a mean over photon energy. The dip is the lowest clear local minimum from 390 to 750 nm, and its place is only rough.", "These are the figures of the magnetic order that is given, and can change much with that order. The plasma energy and colour can be far off if the moments are false. Its magnetic order, with its orbitals, has less symmetry than the structure, and so adds to any difference between polarisations. Domains, or warmth, would average that part out.", "The lowest plasmon is taken as the first energy at which ε₁ rises through zero with an ε₂ under 2, or under 5 if that zero is sharp. The strongest peak of energy loss can lie far higher. Over 8 eV ε₁ often grazes zero, so the plasmon can be many eV wide, and another zero could have counted. Its energy hasn't been tested against measurement.", "The remaining notes are on the crystal's structure and ground state.", "r²SCAN puts the magnetic metals Cr, Fe and Co too low in energy beside many of their compounds, so one that has been made can seem unstable, most of all where that element is among its competing phases.", "r²SCAN can give a metal moments that are too large, or that the real one lacks, and can choose the wrong order."], "caution": "The crystal's structure or ground state is in some doubt; see the notes after the results.", "structure": {"cell": {"a": 6.157}, "sites": [["Zr", "4a", 0, 0, 0], ["Co", "4c", 0.25, 0.25, 0.25], ["Sn", "4b", 0.5, 0.5, 0.5]], "relaxed_in": "r²SCAN", "starting_structure": "a calculated one from the Alexandria database"}, "values": {"unscreened_plasma_energy_of_free_electrons_eV": 2.87, "lowest_plasmon_eV": 15.32, "interband_onset_eV": null, "reflectance_percent": {"450 nm": 47, "550 nm": 47, "633 nm": 46, "650 nm": 47}, "permittivity_at_633_nm": {"ε1": 13, "ε2": 17}, "dip_in_reflectance": {"wavelength_nm": 510, "reflectance_percent": 43}, "interband_ε2": {"0.5 eV": 15, "0.75 eV": 13, "1 eV": 8.4, "1.25 eV": 9.3, "1.5 eV": 9.4, "2 eV": 16, "3 eV": 17, "5 eV": 12}, "colour_CIELAB": {"L*": 73, "a*": 0, "b*": 0, "C*": 0}, "sunlight_absorbed_by_an_opaque_piece_percent": 56, "daylight_through_a_10_nm_film_percent": 25, "width_of_hyperbolic_range_eV": null, "absorption_of_a_small_sphere_in_water_um2_per_um3": {"400 to 700 nm": 9.3, "700 to 1350 nm": 4.3}, "mean_interband_ε2_from_800_to_2500_nm": 11}, "ground_state": {"method": "r²SCAN", "program": "dft", "energy_above_hull_meV_per_atom": 38, "magnetic_order": "antiferromagnetic"}, "notes_on_the_results": {"notes": ["The free electrons' plasma energy is 2.87 eV (2.9 along a, 2.9 along b and 2.8 along c). The mean ε₁ first rises through zero at 0.74 eV, but with an ε₂ of 15 that is too damped to count as a plasmon. The lowest zero that is sharp, or has little loss, is the plasmon at 15.32 eV.", "Up to 8 eV, the mean ε₂ of the transitions between bands has a local peak of 18 at 3.1 eV. It is already over 1 at 0.3 eV, the lowest energy that is looked at, so no onset is given. A clear window, in which it stays under 1 just above the plasmon, is looked for only where the plasmon lies under 5 eV.", "At 633 nm, depending on the polarisation, the reflectance runs from 45 to 49%, a contrast of 4 points.", "Between 0.5 and 5 eV, a small sphere of it in water absorbs with its most prominent peak at 0.92 eV, where its cross-section for each volume is 6.6 μm² per μm³ and ε is 1.1 + 10i for the polarisation that absorbs most. By 5 eV that cross-section has risen further, to 45. The sphere's plasmon needs ε₁ near −3.5 and a small ε₂.", "From 0.58 eV to 0.88 eV, ε₁ is negative for one polarisation and positive for another, and that is the widest of several such stretches. But to count as hyperbolic it has to be larger in size than ε₂ in both, and no such range is 0.05 eV wide. Within that stretch it comes nearest at 0.66 eV, where ε is −7.6 + 17i along a and 5.5 + 13i along c.", "The order of its spins splits polarisations that the structure makes alike, so its contrast between polarisations and any hyperbolic range may owe something to that order, and aren't given as values.", "The remaining notes are on the crystal's structure and ground state.", "Another structure of this formula, a measured one (COD 1525309) in space group P-62m, lies 17 meV per atom below the crystal.", "In its magnetic order, a distortion strains the crystal by up to 0.2%, which is averaged out in the structure that is given."]}, "run_times": {"this_property": ["r²SCAN single point with independent-particle optics (6 atoms, 2,048 k-points, 99 bands, k·p interpolation between the k-points, spin-polarised): 2.0 min on 16 vCPUs (Intel Xeon)."]}}